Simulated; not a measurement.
{"formula": "CaPtZn11", "space_group": "C2/m", "property": "Bader charges", "method": {"name": "r²SCAN, with Bader's analysis of the density", "program": "our DFT code", "known_error": "In our tests on over 100 crystals, our DFT code's and VASP's mean charges of an element differed by 0.01 e in the median, and by about 0.3 e at most, in perchlorates, where our DFT code's match a calculation with all the electrons."}, "notes": ["Sites are numbered by element in the order of the structure's list, and are given only where an element's atoms differ by 0.05 e or more.", "A Bader charge is not an oxidation state: in a salt it's usually smaller, and in an alloy it also counts how the atoms share the space.", "Our own script averages the atoms' charges, and gives any maximum of the density on a bond between two like atoms of a non-metal or metalloid to those atoms.", "Electrons between the atoms, as in an electride, count as an atom's unless the density has a maximum there.", "The values leave out spin–orbit coupling."], "values": {"mean_charges_e": {"Ca": 1.38, "Pt": -1.27, "Zn": -0.01}, "charges_of_unlike_sites_e": {"Zn1": 0.12, "Zn2": -0.17, "Zn3": -0.03, "Zn4": 0.06}, "mean_basin_volumes_Å3": {"Ca": 13.6, "Pt": 21.7, "Zn": 15.1}}, "structure": {"cell": {"a": 5.131, "b": 12.642, "c": 6.673, "beta": 111.61}, "sites": [["Ca", "2a", 0, 0, 0], ["Pt", "2c", 0, 0, 0.5], ["Zn", "2d", 0, 0.5, 0.5], ["Zn", "4e", 0.25, 0.25, 0], ["Zn", "8j", 0.1077, 0.3882, 0.2182], ["Zn", "8j", 0.1654, 0.1762, 0.3557]], "relaxed_in": "r²SCAN", "starting_structure": "a calculated one from the Alexandria database"}, "ground_state": {"method": "r²SCAN", "program": "our DFT code", "energy_above_hull_meV_per_atom": 39, "magnetic_order": "none"}, "run_times": {"this_property": ["Our DFT code, r²SCAN single point with Bader charges (13 atoms, 450 k-points): 26 s on 16 vCPUs (AMD EPYC)."]}}